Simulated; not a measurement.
{"formula": "Sr3NiRhO6", "space_group": "R-3c", "property": "surface energy and work function", "of": {"face": "(1 0 -1 1)", "terminations": ["Sr, with O at 0.18 Å beneath it as cut", "O, with SrNi at 0.25 Å beneath it as cut"]}, "method": {"name": "r²SCAN on a slab", "program": "dft"}, "notes": ["The cut breaks 22.7 Sr–O (2.48 to 2.73 Å), 4.5 Ni–O (2.15 Å) and 2.3 Rh–O (2.00 Å) bonds per nm², for the two new faces together.", "The slab's two sides differ, so its energy and stress are their means, and any pair of numbers is in the order of the terminations.", "The slab is bare and stoichiometric. A learned potential (PET-OMat) chose its cut and starting positions, from which r²SCAN relaxed it, with its middle held.", "The remaining notes are on the crystal's structure and ground state.", "Without a U, r²SCAN can turn an insulating oxide or halide with moments into a metal.", "r²SCAN can give a metal moments that are too large, or that the real one lacks, and can choose the wrong order."], "caution": "Some of these results are doubtful; see the notes after them.", "values": {"mean_surface_energy_J_per_m2": null, "work_function_eV": null}, "structure": {"cell": {"a": 9.572, "c": 11.031}, "sites": [["Sr", "18e", 0.3664, 0, 0.25], ["Ni", "6a", 0, 0, 0.25], ["Rh", "6b", 0, 0, 0], ["O", "36f", 0.0257, 0.1732, 0.385]], "relaxed_in": "r²SCAN", "starting_structure": "a calculated one from the Materials Project", "slab": {"atoms": 44, "thickness_A": 13.3, "surface_cell": {"a": 6.64, "b": 6.64, "gamma": 92.3}}}, "ground_state": {"method": "r²SCAN", "program": "dft", "energy_above_hull_meV_per_atom": 0, "magnetic_order": "ferrimagnetic", "kind_of_order_is_decided_in_this_method": false}, "notes_on_the_results": {"notes": ["The slab, or the cell that it's set against, may not have kept the crystal's state of spins and orbitals. So its figures are unreliable, and none is given as a value.", "In r²SCAN+U (U = 2.4 eV on Ni) the crystal has a gap of 0.07 eV. Here it's relaxed and cut without the U, which our slabs keep only for closed shells, or for magnets with a clear gap. The slab's d or f electrons may still have settled in other orbitals than the crystal's, which isn't checked directly.", "The remaining notes are on the crystal's structure and ground state.", "The magnetic order is undecided, since the lowest states are too close to rank with confidence.", "The ground state's Fermi level lies about 0.3 eV below a gap of about 1.5 eV, with 2 holes between them for every 22 atoms.", "The ground state leaves out spin–orbit coupling, which is strong on Rh, and can change or remove the moments, and with them the order and any gap."], "on_the_method": {"known_error": "None applies, since it gives no value."}}, "run_times": {"this_property": ["The learned potential PET-OMat, first guess at the structure, which DFT may not use (22 atoms): 9 s on 4 vCPUs (AMD EPYC).", "The learned potential PET-OMat, screening and relaxations of candidate slabs, 4 runs: from 1.8 min (at most 96 atoms, 1 face) to 6.4 min (at most 96 atoms, 10 faces) on 16 vCPUs (AMD EPYC), summing to 15 min.", "r²SCAN relaxation in a fixed cell, 3 runs (spin-polarised, cell with vacuum): from 3.5 min (66 atoms, 24 k-points, 5 steps) to 5.8 min (66 atoms, 24 k-points, 7 steps) on 16 vCPUs (AMD EPYC), summing to 15 min.", "r²SCAN single point, 6 runs (spin-polarised): from 1.8 min (22 atoms, 810 k-points) to 6.7 min (44 atoms, 81 k-points, cell with vacuum) on 16 vCPUs (AMD EPYC), summing to 24 min.", "Together these used 14 vCPU-hours.", "These runs were for 3 cuts of its faces together."]}}